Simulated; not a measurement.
{"formula": "TiNi15Sb4", "space_group": "P4/mmm", "property": "orbital make-up of the electronic states", "method": {"name": "r²SCAN, with Löwdin's projections of the states", "program": "our DFT code", "known_error": "In our tests on 61 crystals, our DFT code and VASP agreed within 0.05 eV on a centre and 1 point on a share nine times in ten, but another choice of orbitals often changes a share by 10 to 60% of itself, and typically moves a centre by 0.1 eV, or by 0.3 for an early metal's d and 0.7 for a metal's p."}, "notes": ["Our DFT code projects the states on free atoms' orbitals, made orthogonal by Löwdin's method, and our own script averages over energy, so counts and shares are approximate.", "A shell's centre is the mean energy of the middle 80% of its filled states, over all its element's atoms, and its marks are the means around their 10% and 90% points. Its count includes its share of the bonds, so a formally empty shell has one too.", "Energies are from the Fermi level, and states are counted down to −12 eV, or −17 for Ti 3d, Sb 5s and Sb 5p. A shell may have gaps between its marks, so its centre is a mean and needn't be a level. Weight in a distant band can pull a mark far out, and the centre too.", "Densities of states are of both spins, and are converged to about 5%, except beside narrow peaks and in dips. Those at the Fermi level are averaged over about 0.1 eV, so beside a steep edge they take in its tail.", "The rest of the states lies in shells that aren't named, such as most elements' outer s, or in no orbital, as between the atoms. Most metals' empty p shells aren't projected on, so their neighbours' counts and shares take in part of that weight.", "These states are calculated without spin–orbit coupling, which would split Sb 5p."], "caution": "The crystal's structure or ground state is in some doubt; see the notes after the results.", "values": {"filled_shells": {"Ti 3d": {"electrons_per_atom": 2.9, "centre_eV": -2.89, "lower_mark_eV": -4.6, "upper_mark_eV": -1.2}, "Ni 3d": {"electrons_per_atom": 8.9, "centre_eV": -2.12, "lower_mark_eV": -3.9, "upper_mark_eV": -0.8}, "Sb 5s": {"electrons_per_atom": 1.6, "centre_eV": -11.14, "lower_mark_eV": -12.8, "upper_mark_eV": -4.7}, "Sb 5p": {"electrons_per_atom": 3.6, "centre_eV": -5.51, "lower_mark_eV": -7.7, "upper_mark_eV": -2.4}}, "states_at_the_fermi_level_per_eV_per_atom": 0.79, "mean_states_per_eV_per_atom_in_ranges_from_the_fermi_level": {"−1.5 to 0 eV": 1.54, "−0.3 to 0 eV": 0.54, "0 to 0.3 eV": 0.77, "0 to 1.5 eV": 0.56}, "shares_at_the_fermi_level_percent": {"Ni 3d": 77, "Sb 5p": 15, "Ti 3d": 3, "the rest": 5}, "states_at_the_fermi_level_per_eV_per_atom_of_its_element": {"Ti 3d": 0.46, "Ni 3d": 0.81, "Sb 5s": 0.019, "Sb 5p": 0.59}}, "structure": {"cell": {"a": 3.675, "c": 18.28}, "sites": [["Ti", "1a", 0, 0, 0], ["Ni", "1c", 0.5, 0.5, 0], ["Ni", "2e", 0, 0.5, 0.5], ["Ni", "2h", 0.5, 0.5, 0.1963], ["Ni", "2h", 0.5, 0.5, 0.3984], ["Ni", "4i", 0, 0.5, 0.094], ["Ni", "4i", 0, 0.5, 0.297], ["Sb", "2g", 0, 0, 0.1957], ["Sb", "2g", 0, 0, 0.3985]], "relaxed_in": "r²SCAN", "starting_structure": "a calculated one from the Alexandria database"}, "ground_state": {"method": "r²SCAN", "program": "our DFT code", "energy_above_hull_meV_per_atom": 35, "magnetic_order": "ferromagnetic", "kind_of_order_is_decided_in_this_method": false}, "notes_on_the_results": {"notes": ["Within 1.5 eV of the Fermi level the density of states, per eV and atom and averaged over about 0.1 eV, is highest (3.86) at the lower end of that range. Within 1.5 eV of the Fermi level it is lowest (0.39) at +1.45 eV.", "The remaining notes are on the crystal's structure and ground state.", "The magnetic order is undecided, since the lowest states are too close to rank with confidence. DFT often gives a metal weak moments that the real one lacks, so this one's may not be real."]}, "run_times": {"this_property": ["Our DFT code, r²SCAN single point with density of states, 3 runs (20 atoms, 1,296-point k-mesh for the density of states, spin-polarised): from 5.3 min to 13 min (both of those: 300 k-points) on 16 vCPUs, summing to 26 min."]}}